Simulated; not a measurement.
{"formula": "RbAsF6", "space_group": "R-3", "property": "orbital make-up of the electronic states", "method": {"name": "r²SCAN, with Löwdin's projections of the states", "program": "our DFT code", "known_error": "In our tests on 61 crystals, our DFT code and VASP agreed within 0.05 eV on a centre and 1 point on a share nine times in ten, but another choice of orbitals often changes a share by 10 to 60% of itself, and typically moves a centre by 0.1 eV, or by 0.3 for an early metal's d and 0.7 for a metal's p."}, "notes": ["Our DFT code projects the states on free atoms' orbitals, made orthogonal by Löwdin's method, and our own script averages over energy, so counts and shares are approximate.", "A shell's centre is the mean energy of the middle 80% of its filled states, over all its element's atoms, and its marks are the means around their 10% and 90% points. Its count includes its share of the bonds, so a formally empty shell has one too.", "What a shell has below the lowest energy that is counted, as in the 2s bands of N, O and F, is left out, so its count can be short.", "Energies are from the valence-band top, and states are counted down to −12 eV, or −17 for Rb 4p and As 4s. A shell may have gaps between its marks, so its centre is a mean and needn't be a level. Weight in a distant band can pull a mark far out, and the centre too.", "The shares of the highest filled and the lowest empty state are means over any states that are degenerate with them. Those within 0.3 eV can differ, since a flatter band nearby can outweigh that state.", "The rest of the states lies in shells that aren't named, such as most elements' outer s, or in no orbital, as between the atoms. Most metals' empty p shells aren't projected on, so their neighbours' counts and shares take in part of that weight.", "These states are calculated without spin–orbit coupling, which would split Rb 4p.", "The remaining notes are on the crystal's structure and ground state.", "The gap of a halide in r²SCAN is typically 25 to 35% too narrow, by our tests."], "values": {"filled_shells": {"Rb 4p": {"electrons_per_atom": 6.0, "centre_eV": -5.85, "lower_mark_eV": -5.9, "upper_mark_eV": -5.3}, "As 4s": {"electrons_per_atom": 0.6, "centre_eV": -8.24, "lower_mark_eV": -8.3, "upper_mark_eV": -8.2}, "As 4p": {"electrons_per_atom": 0.9, "centre_eV": -4.37, "lower_mark_eV": -4.6, "upper_mark_eV": -4.1}, "F 2p": {"electrons_per_atom": 5.6, "centre_eV": -1.58, "lower_mark_eV": -4.6, "upper_mark_eV": -0.2}}, "shares_within_0.3_eV_of_the_valence_band_top_percent": {"F 2p": 100}, "shares_within_0.3_eV_of_the_conduction_band_bottom_percent": {"As 4s": 34, "F 2p": 33, "the rest": 33}, "shares_of_the_highest_filled_state_percent": {"F 2p": 100}, "shares_of_the_lowest_empty_state_percent": {"As 4s": 31, "F 2p": 30, "the rest": 39}}, "structure": {"cell": {"a": 7.459, "c": 7.481}, "sites": [["Rb", "3a", 0, 0, 0], ["As", "3b", 0, 0, 0.5], ["F", "18f", 0.0612, 0.2126, 0.6357]], "relaxed_in": "r²SCAN", "starting_structure": "a calculated one from the Materials Project"}, "ground_state": {"method": "r²SCAN", "program": "our DFT code", "energy_above_hull_meV_per_atom": 0, "magnetic_order": "none"}, "notes_on_the_results": {"notes": ["The highest energy at which Rb 4p holds most of the states is −5.65 eV, and the next band begins 1.10 eV above that."]}, "run_times": {"this_property": ["Our DFT code, r²SCAN single point with density of states (8 atoms, 5×5×5 k-mesh, 12×12×12 k-mesh for the density of states): 9 s on 16 vCPUs (AMD EPYC)."]}}